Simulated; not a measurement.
{"material": "amorphous Mg₀.₆La₀.₄O₁.₂ on monolayer MoS₂", "family": "amorphous insulators on monolayer channels", "design": {"channel": "MoS2", "host": "Mg", "guest": "La", "share": 0.4, "nitrogen": 0}, "what": "one periodic stack of amorphous Mg₀.₆La₀.₄O₁.₂ and monolayer MoS₂, with two interfaces", "formula": "La22Mg33Mo12H8O70S24", "method": "A stack is periodic, with one perfect trigonal prismatic sheet of 12 formula units between the two faces of a film of the insulator. The film was melted and quenched alone by the learned potential PET-MAD, with every mass set to 25 u, and four hydrogens on each face, which extra anions balance (two H₂O in an oxide). Restraints kept it within 21 Å, the anions apart, and each hydrogen on an anion near its face. That potential, with D3's dispersion, laid the sheet on the film and set the stack's height. Then r²SCAN+rVV10 relaxed its atoms for up to about eight steps at Γ, and r²SCAN at one other k-point lined up the sheet and the film's middle by the potentials at their atoms. The insulator's edges are medians over 6 cells of the glass alone, which PET-MAD quenched and r²SCAN relaxed. They are from PBE0 with 1/ε∞ of exact exchange, in one snapshot of PET-MAD's zero-point and 300 K vibrations. The sheet is cut from the 2H crystal, as r²SCAN+rVV10 relaxes that. Its edges are the free sheet's in HSE06, each moved as spin–orbit coupling moves r²SCAN's. The code is our DFT code, but for the crystal, the spin–orbit shifts and the glass's ε∞, which are VASP's.", "check_against_measurements": {"summary": "This method failed its check, against 20 barriers for holes by photoemission on MoS₂ and WS₂ of one or more layers. A change of insulator was 1.31 eV off (root mean square), where 0.5 was allowed and predicting no change gives 1.28. The values were 1.0 eV off, and the worst, one each of TiO₂ and ZnO, 2.5 eV. Three changes of channel on silica were 0.95 eV off, against 0.57. Six conduction edges by internal photoemission were from 0.4 eV too low to 1.4 eV too high. These figures are from before hydrogen was tethered to the anions in the melt. The channel's gap, which the barrier for electrons subtracts, is unchecked, as are the density, the permittivity and the bonds.", "properties": {}}, "caveats": ["The barriers rest on the dipoles of the film's faces, which the potential and the assumed amount of hydrogen set, and the standard errors leave that out. The potential feels no long-range field, and nothing keeps a film unpolarised. So a stack's barriers are for the film's middle, between faces whose own can differ by 2 eV. An insulator that is grown on a sheet may meet it quite differently, and its screening of the sheet's gap isn't included.", "A stack has a gap if r²SCAN gives it over 0.3 eV at its one k-point. The others are averaged in, and the mean is unsound if they are the majority.", "By our own rule, a cell is partly crystallised if its cations' strongest Bragg peak is over half a perfect crystal's. Glassy ones have 0.15 to 0.4 of it, and some lie between.", "The hybrid's gaps of these glasses can miss those of real films by about 2 eV either way. Silica's is 9.9 eV against a measured 8.9 (Afanas'ev and Stesmans, 2000).", "The quick quench leaves defects in some films, such as molecules of water, or silicon with under four anions."], "this_stack": {"electron_barrier_ev": 3.471, "hole_barrier_ev": -0.166, "r2scan_gap_at_one_k_point_ev": 0.855}, "mean_of_all_stacks": {"electron_barrier_ev": 3.399, "hole_barrier_ev": -0.094, "percent_with_a_gap": 87.5}, "partly_crystallised": false, "strongest_bragg_peak_of_the_cations": 0.205, "closest_pair_across_without_hydrogen": {"atoms": "S–O", "angstrom": 2.85}, "hydrogens_on_no_anion": 0, "oxygens_with_two_or_more_hydrogens": 0, "quench_ps": 14.7, "structure_from_learned_potential": {"lattice_angstrom": [[11.0, 0.0, 0.0], [-5.5, 9.526, 0.0], [0.0, 0.0, 25.157]], "sites_fractional": [["Mo", 0.1785, 0.6771, 0.0639], ["S", 0.8462, 0.3441, 0.0008], ["S", 0.8436, 0.3413, 0.1248], ["Mo", 0.3466, 0.0115, 0.0625], ["S", 0.0123, 0.6759, 0.0028], ["S", 0.0108, 0.6755, 0.1253], ["Mo", 0.1792, 0.1781, 0.0634], ["S", 0.8445, 0.8408, 0.0012], ["S", 0.846, 0.8436, 0.1255], ["Mo", 0.3468, 0.5084, 0.0644], ["S", 0.0131, 0.1761, 0.001], ["S", 0.0097, 0.1745, 0.1243], ["Mo", 0.5133, 0.8429, 0.0632], ["S", 0.1814, 0.5113, 0.0028], ["S", 0.1774, 0.5096, 0.1249], ["Mo", 0.5124, 0.3422, 0.0643], ["S", 0.1775, 0.0107, 0.0016], ["S", 0.1798, 0.0125, 0.1232], ["Mo", 0.6801, 0.6755, 0.0638], ["S", 0.347, 0.343, 0.0026], ["S", 0.345, 0.3421, 0.1264], ["Mo", 0.8441, 0.008, 0.0624], ["S", 0.5123, 0.6739, 0.0021], ["S", 0.5145, 0.6769, 0.1255], ["Mo", 0.6784, 0.1756, 0.0622], ["S", 0.3453, 0.8419, 0.0017], ["S", 0.346, 0.8461, 0.1245], ["Mo", 0.8443, 0.5084, 0.0636], ["S", 0.5119, 0.1777, 0.0007], ["S", 0.5132, 0.1755, 0.1249], ["Mo", 0.0108, 0.8427, 0.0634], ["S", 0.6783, 0.5082, 0.0025], ["S", 0.6796, 0.5088, 0.1259], ["Mo", 0.0106, 0.3416, 0.0631], ["S", 0.6779, 0.0077, 0.0004], ["S", 0.6791, 0.0106, 0.1244], ["La", 0.58, 0.2486, 0.4254], ["O", 0.6361, 0.3084, 0.8464], ["O", 0.892, 0.616, 0.5354], ["Mg", 0.7212, 0.4635, 0.5705], ["O", 0.463, 0.3154, 0.2596], ["O", 0.165, 0.1304, 0.2846], ["O", 0.011, 0.7938, 0.6905], ["O", 0.9053, 0.259, 0.3231], ["Mg", 0.7198, 0.5249, 0.7061], ["La", 0.0993, 0.3823, 0.8876], ["O", 0.8355, 0.2191, 0.6673], ["La", 0.5963, 0.2063, 0.6628], ["O", 0.1072, 0.5321, 0.612], ["O", 0.2326, 0.3767, 0.6849], ["O", 0.5378, 0.8328, 0.3383], ["La", 0.9947, 0.8703, 0.2947], ["O", 0.2736, 0.9468, 0.8855], ["Mg", 0.45, 0.529, 0.7225], ["O", 0.3028, 0.3944, 0.8888], ["Mg", 0.9376, 0.4241, 0.6617], ["O", 0.0569, 0.9231, 0.4783], ["La", 0.0456, 0.7155, 0.6075], ["Mg", 0.5326, 0.3354, 0.7878], ["Mg", 0.1746, 0.4728, 0.7662], ["O", 0.1676, 0.2016, 0.4377], ["O", 0.1453, 0.8664, 0.2288], ["O", 0.827, 0.595, 0.7772], ["Mg", 0.346, 0.3041, 0.6422], ["Mg", 0.2842, 0.8238, 0.2543], ["Mg", 0.2901, 0.3175, 0.2505], ["La", 0.3696, 0.7937, 0.8106], ["Mg", 0.923, 0.9025, 0.6572], ["La", 0.6661, 0.0952, 0.3124], ["O", 0.0132, 0.9133, 0.5878], ["Mg", 0.2846, 0.2964, 0.8218], ["O", 0.8115, 0.4947, 0.6423], ["O", 0.352, 0.4905, 0.2952], ["O", 0.4614, 0.4649, 0.7938], ["Mg", 0.6861, 0.5702, 0.4155], ["O", 0.8334, 0.6114, 0.2973], ["Mg", 0.2105, 0.5311, 0.2745], ["La", 0.7589, 0.7649, 0.7963], ["O", 0.6731, 0.5943, 0.8777], ["Mg", 0.1031, 0.4106, 0.555], ["O", 0.1029, 0.2819, 0.8018], ["O", 0.5403, 0.027, 0.7293], ["O", 0.9643, 0.6567, 0.8777], ["O", 0.0192, 0.2224, 0.5875], ["O", 0.3935, 0.7314, 0.444], ["O", 0.6419, 0.2557, 0.5572], ["O", 0.8366, 0.1667, 0.8813], ["La", 0.9241, 0.4885, 0.342], ["Mg", 0.6307, 0.4361, 0.2994], ["La", 0.4051, 0.7402, 0.5486], ["La", 0.2012, 0.0081, 0.7311], ["O", 0.5453, 0.0185, 0.8447], ["Mg", 0.9395, 0.5338, 0.4763], ["O", 0.8837, 0.0574, 0.492], ["O", 0.3487, 0.1237, 0.6563], ["O", 0.5158, 0.4278, 0.4532], ["O", 0.2481, 0.8317, 0.5536], ["La", 0.2987, 0.8116, 0.3762], ["O", 0.4018, 0.9842, 0.3005], ["O", 0.9144, 0.0101, 0.3609], ["O", 0.1639, 0.665, 0.3058], ["O", 0.7704, 0.7605, 0.4376], ["O", 0.5621, 0.7625, 0.8508], ["Mg", 0.3565, 0.1388, 0.2997], ["La", 0.1113, 0.1225, 0.5286], ["Mg", 0.7809, 0.5086, 0.8496], ["O", 0.389, 0.2028, 0.374], ["O", 0.527, 0.4452, 0.67], ["O", 0.5854, 0.5541, 0.3495], ["La", 0.719, 0.1848, 0.7871], ["La", 0.4015, 0.08, 0.5599], ["Mg", 0.094, 0.8471, 0.8461], ["O", 0.1176, 0.6719, 0.4415], ["O", 0.0005, 0.3969, 0.4895], ["Mg", 0.1713, 0.8385, 0.4842], ["O", 0.0622, 0.5213, 0.7205], ["Mg", 0.9946, 0.1529, 0.2948], ["La", 0.5605, 0.687, 0.286], ["Mg", 0.248, 0.5629, 0.6677], ["O", 0.2887, 0.4976, 0.5178], ["Mg", 0.0296, 0.2245, 0.666], ["O", 0.676, 0.0993, 0.4053], ["O", 0.352, 0.0255, 0.4655], ["O", 0.1798, 0.8188, 0.7816], ["O", 0.8314, 0.9781, 0.2567], ["O", 0.6651, 0.6953, 0.7106], ["O", 0.3505, 0.1671, 0.8032], ["O", 0.6593, 0.3314, 0.7367], ["La", 0.5863, 0.8722, 0.6843], ["O", 0.3454, 0.2667, 0.5638], ["O", 0.437, 0.6666, 0.6319], ["O", 0.197, 0.5666, 0.8365], ["O", 0.6767, 0.3038, 0.3327], ["O", 0.7981, 0.4745, 0.4211], ["O", 0.363, 0.6497, 0.7367], ["Mg", 0.5982, 0.6323, 0.6311], ["La", 0.8116, 0.7936, 0.5308], ["O", 0.1144, 0.8993, 0.3717], ["O", 0.3629, 0.7046, 0.2324], ["Mg", 0.1995, 0.5452, 0.4545], ["O", 0.7489, 0.8692, 0.6206], ["Mg", 0.9767, 0.0861, 0.7799], ["La", 0.7676, 0.0947, 0.5653], ["O", 0.0029, 0.936, 0.8096], ["O", 0.1154, 0.3407, 0.2399], ["La", 0.6367, 0.8733, 0.4274], ["O", 0.5391, 0.9855, 0.6091], ["O", 0.6254, 0.8708, 0.5198], ["O", 0.6183, 0.5707, 0.5611], ["O", 0.0165, 0.0644, 0.7047], ["Mg", 0.2318, 0.069, 0.4176], ["Mg", 0.4781, 0.5597, 0.8642], ["O", 0.7736, 0.9952, 0.7898], ["Mg", 0.0167, 0.6633, 0.7464], ["Mg", 0.955, 0.9049, 0.4141], ["Mg", 0.4397, 0.4435, 0.5221], ["Mg", 0.4498, 0.1215, 0.861], ["O", 0.1548, 0.4382, 0.3884], ["La", 0.3467, 0.3961, 0.3846], ["Mg", 0.6811, 0.964, 0.8633], ["La", 0.962, 0.2209, 0.4181], ["H", 0.0622, 0.322, 0.2077], ["H", 0.1702, 0.937, 0.2018], ["H", 0.378, 0.6974, 0.1952], ["H", 0.8315, 0.9827, 0.2185], ["H", 0.276, 0.9164, 0.9211], ["H", 0.7135, 0.6425, 0.9105], ["H", 0.7936, 0.1929, 0.9091], ["H", 0.9834, 0.6556, 0.915]]}, "structure_after_r2scan": {"lattice_angstrom": [[11.0, 0.0, 0.0], [-5.5, 9.526, 0.0], [0.0, 0.0, 25.157]], "sites_fractional": [["Mo", 0.2221, 0.709, 0.0636], ["S", 0.8879, 0.375, 0.0007], ["S", 0.8881, 0.3741, 0.1254], ["Mo", 0.3889, 0.043, 0.0632], ["S", 0.0562, 0.7097, 0.002], ["S", 0.0542, 0.7076, 0.1253], ["Mo", 0.2231, 0.2112, 0.0632], ["S", 0.8886, 0.8743, 0.001], ["S", 0.8891, 0.8752, 0.1256], ["Mo", 0.3894, 0.5413, 0.0634], ["S", 0.0552, 0.208, 0.001], ["S", 0.054, 0.2082, 0.1252], ["Mo", 0.5548, 0.8743, 0.0638], ["S", 0.2233, 0.543, 0.0013], ["S", 0.2212, 0.5413, 0.125], ["Mo", 0.5549, 0.3748, 0.0643], ["S", 0.222, 0.0442, 0.0014], ["S", 0.2228, 0.0452, 0.1246], ["Mo", 0.7224, 0.7078, 0.0635], ["S", 0.3908, 0.3761, 0.0013], ["S", 0.3886, 0.3758, 0.1265], ["Mo", 0.8879, 0.0411, 0.063], ["S", 0.5558, 0.7079, 0.0014], ["S", 0.5566, 0.708, 0.1257], ["Mo", 0.7211, 0.2075, 0.063], ["S", 0.389, 0.8753, 0.0015], ["S", 0.3885, 0.8766, 0.1255], ["Mo", 0.8888, 0.5414, 0.0634], ["S", 0.5546, 0.209, 0.001], ["S", 0.5554, 0.208, 0.126], ["Mo", 0.0558, 0.8761, 0.0635], ["S", 0.7216, 0.5403, 0.0019], ["S", 0.7227, 0.5416, 0.1261], ["Mo", 0.0549, 0.375, 0.063], ["S", 0.72, 0.0393, 0.0012], ["S", 0.7216, 0.0414, 0.1256], ["La", 0.5585, 0.233, 0.4213], ["O", 0.6254, 0.3004, 0.8481], ["O", 0.8828, 0.6104, 0.5341], ["Mg", 0.7124, 0.455, 0.5694], ["O", 0.4437, 0.3069, 0.254], ["O", 0.1432, 0.1153, 0.2789], ["O", 0.0025, 0.7883, 0.6907], ["O", 0.8979, 0.2411, 0.3139], ["Mg", 0.7075, 0.5152, 0.7062], ["La", 0.0869, 0.382, 0.8868], ["O", 0.8227, 0.211, 0.6734], ["La", 0.5778, 0.1983, 0.6625], ["O", 0.096, 0.5252, 0.6111], ["O", 0.2195, 0.3712, 0.6881], ["O", 0.5249, 0.8298, 0.3391], ["La", 0.9962, 0.8298, 0.2849], ["O", 0.2609, 0.9442, 0.8896], ["Mg", 0.4359, 0.5166, 0.7233], ["O", 0.2911, 0.3871, 0.8932], ["Mg", 0.925, 0.4158, 0.6624], ["O", 0.0473, 0.9257, 0.4729], ["La", 0.0348, 0.7081, 0.6077], ["Mg", 0.5205, 0.3273, 0.7892], ["Mg", 0.1662, 0.4627, 0.7644], ["O", 0.1515, 0.2029, 0.4351], ["O", 0.1704, 0.8684, 0.2195], ["O", 0.8158, 0.5859, 0.7781], ["Mg", 0.3262, 0.2892, 0.6429], ["Mg", 0.2934, 0.814, 0.2557], ["Mg", 0.2702, 0.3147, 0.2531], ["La", 0.3652, 0.7908, 0.8066], ["Mg", 0.9183, 0.9012, 0.6565], ["La", 0.6501, 0.0795, 0.311], ["O", 0.0057, 0.9085, 0.586], ["Mg", 0.2721, 0.2881, 0.8252], ["O", 0.7996, 0.4866, 0.642], ["O", 0.3467, 0.4856, 0.3], ["O", 0.4467, 0.4556, 0.7955], ["Mg", 0.6744, 0.5558, 0.4184], ["O", 0.8219, 0.5928, 0.2891], ["Mg", 0.1815, 0.5001, 0.3019], ["La", 0.7457, 0.7553, 0.7945], ["O", 0.6606, 0.5849, 0.8794], ["Mg", 0.0905, 0.4038, 0.5539], ["O", 0.0905, 0.2739, 0.8045], ["O", 0.5203, 0.0127, 0.7306], ["O", 0.9559, 0.6424, 0.8801], ["O", 0.0074, 0.2185, 0.5893], ["O", 0.3805, 0.7172, 0.442], ["O", 0.6301, 0.2468, 0.5575], ["O", 0.8246, 0.1668, 0.8808], ["La", 0.9016, 0.4676, 0.3402], ["Mg", 0.6123, 0.4221, 0.2961], ["La", 0.3891, 0.7293, 0.5467], ["La", 0.1928, 0.0001, 0.7322], ["O", 0.5347, 0.0103, 0.846], ["Mg", 0.9267, 0.5252, 0.475], ["O", 0.8676, 0.0547, 0.4921], ["O", 0.3315, 0.1105, 0.6563], ["O", 0.504, 0.4115, 0.4555], ["O", 0.2354, 0.8265, 0.552], ["La", 0.2878, 0.8104, 0.3789], ["O", 0.3922, 0.9821, 0.301], ["O", 0.8767, 0.9942, 0.3677], ["O", 0.1513, 0.665, 0.3041], ["O", 0.7541, 0.7456, 0.4394], ["O", 0.5539, 0.7564, 0.8521], ["Mg", 0.3406, 0.1324, 0.2974], ["La", 0.0959, 0.119, 0.5277], ["Mg", 0.7695, 0.5008, 0.8506], ["O", 0.3668, 0.2003, 0.3709], ["O", 0.5088, 0.427, 0.671], ["O", 0.5827, 0.5408, 0.3505], ["La", 0.7076, 0.1749, 0.7833], ["La", 0.3889, 0.0715, 0.5578], ["Mg", 0.0826, 0.8371, 0.848], ["O", 0.1034, 0.6675, 0.4411], ["O", 0.9924, 0.3915, 0.487], ["Mg", 0.1506, 0.8309, 0.4843], ["O", 0.0528, 0.5157, 0.7204], ["Mg", 0.9617, 0.0996, 0.3013], ["La", 0.5597, 0.6848, 0.2891], ["Mg", 0.237, 0.5562, 0.6666], ["O", 0.2757, 0.4857, 0.5154], ["Mg", 0.0163, 0.2169, 0.6684], ["O", 0.668, 0.0962, 0.4038], ["O", 0.3364, 0.0115, 0.4588], ["O", 0.1683, 0.8097, 0.7837], ["O", 0.8166, 0.9243, 0.2587], ["O", 0.6513, 0.6819, 0.7092], ["O", 0.3371, 0.1588, 0.8055], ["O", 0.6454, 0.3224, 0.7373], ["La", 0.5721, 0.8618, 0.6822], ["O", 0.3293, 0.2554, 0.5642], ["O", 0.4245, 0.6542, 0.6298], ["O", 0.1946, 0.5602, 0.835], ["O", 0.6594, 0.29, 0.329], ["O", 0.7856, 0.4594, 0.4191], ["O", 0.3569, 0.6456, 0.7351], ["Mg", 0.5773, 0.6092, 0.6314], ["La", 0.7978, 0.7863, 0.5317], ["O", 0.093, 0.8886, 0.366], ["O", 0.4046, 0.7334, 0.2289], ["Mg", 0.1844, 0.5391, 0.4517], ["O", 0.7463, 0.8781, 0.6208], ["Mg", 0.9666, 0.077, 0.7815], ["La", 0.7536, 0.0835, 0.5674], ["O", 0.9867, 0.9247, 0.8135], ["O", 0.1359, 0.3844, 0.2343], ["La", 0.63, 0.8693, 0.4278], ["O", 0.5221, 0.9764, 0.6091], ["O", 0.6114, 0.8585, 0.5204], ["O", 0.6078, 0.5611, 0.5613], ["O", 0.0128, 0.0596, 0.7064], ["Mg", 0.2084, 0.0611, 0.4151], ["Mg", 0.4658, 0.5533, 0.8648], ["O", 0.7621, 0.9862, 0.7881], ["Mg", 0.0061, 0.6563, 0.747], ["Mg", 0.9336, 0.882, 0.4095], ["Mg", 0.4282, 0.4334, 0.5236], ["Mg", 0.439, 0.1128, 0.861], ["O", 0.1355, 0.4453, 0.3797], ["La", 0.3408, 0.3976, 0.3891], ["Mg", 0.6741, 0.9592, 0.8615], ["La", 0.9436, 0.2125, 0.4179], ["H", 0.0388, 0.3263, 0.225], ["H", 0.2128, 0.9655, 0.2089], ["H", 0.3514, 0.6548, 0.2057], ["H", 0.8217, 0.9356, 0.2206], ["H", 0.2768, 0.8995, 0.9195], ["H", 0.7079, 0.6499, 0.9079], ["H", 0.7656, 0.1963, 0.8987], ["H", 0.9738, 0.6447, 0.9176]]}, "definitions": "The barrier for holes is the channel's valence edge less the insulator's, and that for electrons is the insulator's conduction edge less the channel's. By our own rule, the glass's valence edge passes over one filled level for every 20 anions, which in oxides usually puts it 0.2 to 0.7 eV under the highest, and with nitrogen can put it further. Its conduction edge passes over up to as many empty levels that are spread over fewer than ten atoms.", "run_times": ["r²SCAN and HSE06 on the channel in our DFT code, 2 runs (3 to 12 atoms): 8 to 30 s each on 16 vCPUs (AMD EPYC, Intel Xeon).", "melt, quench and vibrations of the glass with PET-MAD, 6 runs (110 atoms): 2,169 to 2,348 s each on 4 vCPUs (AMD EPYC).", "r²SCAN relaxation of the glass in our DFT code, 6 runs (110 atoms): 108 to 551 s each on 16 vCPUs (AMD EPYC).", "levels of the glass in our DFT code, once with HSE06 and twice with dielectric-dependent PBE0, 6 runs (110 atoms): 311 to 497 s each on 16 vCPUs (AMD EPYC).", "melt and quench of the film with PET-MAD, 16 runs (133 atoms): 768 to 2,721 s each on 4 vCPUs (AMD EPYC, Intel Xeon).", "relaxation of the sheet on the film with PET-MAD and D3, 16 runs (169 atoms): 259 to 857 s each on 4 vCPUs (AMD EPYC, Intel Xeon).", "r²SCAN+rVV10 relaxation of the stack in our DFT code, 16 runs (169 atoms): 80 to 221 s each on 16 vCPUs (AMD EPYC, Intel Xeon)."]}